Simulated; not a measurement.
{"material": "amorphous Ge₃₅As₁₇Te₄₈", "nominal_atomic_percent": {"As": 17.0, "Ge": 35.0, "Te": 48.0}, "how_its_cells_were_made": "A learned potential (a NEP) cooled 6 melts of about 100 atoms (starting temperature 1200 K) at 0.7 K/ps, under 0.3 GPa, and another, PET-MAD, annealed them. VASP, in r²SCAN+rVV10 without spin, then relaxed each glass's atoms and volume at 0 K. The melts were cooled under a load, which was chosen to bring six trial glasses near their measured densities. So fast a quench leaves more disorder than a real glass has, and the composition may really crystallise or unmix.", "cell": "Number 5 of 6. One cell's values scatter about the glass's.", "atoms_in_the_cell": {"As": 16, "Ge": 34, "Te": 47}, "structure": {"method": "A learned potential's quench, last relaxed in r²SCAN+rVV10 by our DFT code.", "cubic_cell_side_angstrom": 14.435, "positions_angstrom": {"As": [[12.91, 1.63, 6.02], [10.53, 2.16, 5.59], [1.36, 5.85, 8.62], [2.1, 9.39, 9.48], [9.95, 5.57, 10.18], [13.17, 11.79, 10.31], [8.02, 10.47, 2.66], [1.06, 12.71, 10.36], [1.8, 11.53, 8.34], [4.32, 13.63, 6.41], [7.53, 0.5, 9.8], [2.41, 7.21, 2.22], [8.63, 9.37, 12.42], [9.06, 14.37, 1.97], [1.09, 6.68, 10.96], [12.62, 0.57, 8.33]], "Ge": [[4.63, 14.01, 1.01], [8.44, 12.19, 0.93], [13.32, 7.86, 10.88], [10.72, 3.3, 10.72], [1.08, 2.89, 3.72], [6.15, 0.85, 7.37], [11.26, 5.08, 3.75], [13.98, 11.53, 1.81], [4.99, 7.8, 12.99], [6.04, 11.18, 11.51], [3.77, 9.3, 5.86], [12.49, 13.82, 5.15], [12.02, 8.19, 5.62], [8.03, 4.33, 7.76], [9.96, 13.19, 11.82], [10.18, 10.87, 3.71], [0.87, 8.14, 7.77], [14.35, 0.55, 2.06], [4.03, 8.7, 8.22], [12.99, 7.15, 1.06], [3.53, 5.31, 1.1], [4.56, 11.53, 4.98], [4.36, 8.71, 2.32], [4.56, 3.49, 4.37], [2.38, 0.86, 6.28], [10.33, 2.54, 13.19], [2.47, 1.82, 13.93], [10.38, 13.32, 3.84], [11.4, 6.62, 11.91], [7.9, 5.22, 11.44], [4.15, 12.35, 8.54], [0.03, 4.5, 11.58], [6.9, 12.1, 4.2], [9.56, 7.2, 5.75]], "Te": [[13.75, 10.05, 12.28], [9.89, 9.93, 6.16], [4.01, 6.1, 8.61], [9.79, 1.73, 8.8], [6.79, 7.59, 11.1], [12.43, 14.0, 11.58], [3.36, 1.29, 3.57], [12.83, 8.67, 8.38], [7.46, 6.95, 7.29], [1.44, 13.94, 0.04], [0.83, 0.3, 8.68], [3.93, 2.11, 8.14], [12.06, 12.55, 7.38], [5.46, 7.86, 4.51], [1.39, 3.71, 1.07], [5.98, 10.42, 8.49], [10.31, 11.36, 13.67], [3.69, 9.98, 12.44], [8.5, 13.23, 5.92], [2.49, 4.82, 5.1], [6.62, 0.05, 2.96], [1.23, 8.85, 5.28], [9.32, 6.77, 3.16], [10.28, 7.81, 13.91], [0.96, 8.11, 0.25], [5.71, 4.48, 2.28], [0.33, 13.02, 4.05], [3.9, 5.45, 12.95], [9.98, 9.47, 10.24], [10.87, 2.66, 2.95], [13.71, 5.91, 3.39], [3.38, 11.17, 2.62], [8.39, 0.69, 12.52], [12.68, 4.86, 13.5], [5.02, 1.68, 13.79], [4.79, 13.54, 10.77], [12.2, 13.51, 1.29], [8.73, 12.43, 9.68], [10.92, 4.71, 6.34], [6.86, 2.88, 5.65], [12.26, 9.59, 2.81], [13.04, 3.74, 9.5], [6.39, 3.74, 9.9], [6.38, 8.09, 0.73], [1.54, 2.41, 11.57], [8.33, 4.25, 13.8], [6.12, 12.05, 14.23]]}}, "density": {"method": "The volume that VASP's r²SCAN+rVV10 gave after the learned potential's quench.", "known_error": "It was about 4% under the measured density in 32 chalcogenide glasses and films.", "g_per_cm3": 5.34}, "thermal_conductivity": {"method": "Calculated by the harmonic theory of Allen and Feldman, in r²SCAN+rVV10 without spin, by our plane-wave PAW DFT code. That relaxed the cell's atoms again at its volume, to 0.003 eV/Å, and found its force constants by perturbation theory, at 300 eV and Γ. They were interpolated to 4×4×4 wavevectors. The long-ranged forces of the Born charges are left out in this cell, where the filled and empty levels at that k-point, which may be a defect's, lie within 0.5 eV, and the levels there are smeared by 0.05 eV. A mode's diffusivity sums its couplings to the others by the heat flux, and we gave that sum's delta function a Gaussian's standard deviation of 0.34 meV, which is four spacings of the lower half of the modes. The modes have Bose–Einstein statistics, and the structure is frozen at every temperature. Anharmonicity, the long free paths of sound waves, any electrons' heat and a film's interfaces are left out.", "known_error": "It usually reads low, and it failed its check on changes. For about 35 chalcogenide glasses and films at room temperature, it gave a median of about 0.75 of the measured value, and 0.6 to 1.15 for eight in ten. Most bulk selenides read about 0.7, as did Ge₂Sb₂Te₅, the best-measured film, while one laboratory's films and two Te-rich glasses mostly read high. It followed the changes among bulk Ge–Ga–Se glasses, but among like tellurides it did worse than assuming none. Other temperatures are unchecked, and many such glasses soften or crystallise below 600 K.", "at_300_k_w_per_m_k": 0.153, "along_x_y_and_z_at_300_k_w_per_m_k": [0.15, 0.168, 0.142], "by_temperature_w_per_m_k": {"100 K": 0.142, "150 K": 0.148, "200 K": 0.151, "250 K": 0.152, "300 K": 0.153, "400 K": 0.154, "500 K": 0.154, "600 K": 0.154}}, "run_times": ["r²SCAN+rVV10 relaxation, perturbation theory and Allen–Feldman sums in our DFT code (97 atoms): 841 s on 16 vCPUs (AMD EPYC)."]}